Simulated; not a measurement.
{"material": "amorphous Ga₀.₉Mg₀.₁O₁.₄₅ on 4H-SiC", "family": "amorphous insulators on GaN and silicon carbide", "design": {"channel": "4H-SiC", "host": "Ga", "guest": "Mg", "share": 0.1, "nitrogen": 0}, "what": "one cell of amorphous Ga₀.₉Mg₀.₁O₁.₄₅", "formula": "Ga46Mg5O74", "method": "Quenched from the melt with the learned potential PET-MAD, which also gave the vibrations, and relaxed with its cell in r²SCAN (our DFT code). The gap with vibrations is from one snapshot, so its difference from the gap at rest is noisy. A gap is at Γ. It passes over one filled level for every 20 anions, and up to as many empty ones that are spread over fewer than ten atoms. The optical permittivity is from r²SCAN in VASP.", "check_against_measurements": {"summary": "Barriers for holes were compared with 18 photoemission values from three groups, mostly of simple oxides on GaN. A change of insulator within one group's values was 0.63 eV off, against 1.03 eV for predicting no change, but among the metal oxides alone it was hardly better than predicting no change. Barriers for electrons failed the same check (1.6 eV off, no better than no change), and oxynitrides, the interface's own dipole and the other properties are unchecked.", "properties": {"barrier for holes": {"bar": "missed, with an error in a change of 0.63 eV, where 0.5 was allowed and predicting no change gives 1.03", "least_change_taken_as_resolved": "0.65 eV"}}, "failed": {"barrier for electrons": "an error in a change of 1.63 eV, against a bar of 0.50 and 1.60 for predicting no change"}}, "known_limit": "Against 12 measured cases on GaN and SiC, ten of this method's conduction edges were within about 0.8 eV, as often high as low. MgO's was about 3 eV too low, and that of an oxide of Al and Ti 1.5 eV too high. So a change in the barrier for electrons between insulators was no better than predicting none.", "caveats": ["By our own rule, a cell is partly crystallised if its cations' strongest Bragg peak is over half a perfect crystal's. Glassy ones have 0.15 to 0.4 of it, and some lie between.", "The hybrid's gaps of these glasses can miss those of real films by about 2 eV either way. Silica's is 9.9 eV against a measured 8.9 (Afanas'ev and Stesmans, 2000), and MgO's barriers on GaN are 2.3 eV for holes and 0.1 for electrons, against a measured 1.2 and 2.8 (Supardan and colleagues, 2019)."], "quench_ps": 14.4, "partly_crystallised": false, "density_g_cm3": 5.144, "optical_permittivity_zz": 3.554, "gap_ev": {"r2scan": 2.548, "hse06": 3.699, "dielectric_dependent_pbe0": 4.746, "dielectric_dependent_pbe0_with_vibrations": 4.549}, "cations": {"Ga": {"anions_around": 4.543, "median_bond_angstrom": 1.893}, "Mg": {"anions_around": 5.0, "median_bond_angstrom": 2.059}}, "largest_force_left_ev_angstrom": 0.038, "structure_from_learned_potential": {"lattice_angstrom": [[11.374, 0.0, 0.0], [0.0, 11.374, 0.0], [0.0, 0.0, 11.374]], "sites_fractional": [["O", 0.4307, 0.5101, 0.8052], ["O", 0.246, 0.9472, 0.8594], ["O", 0.8904, 0.2299, 0.4103], ["O", 0.5221, 0.4433, 0.2269], ["Ga", 0.0195, 0.301, 0.4864], ["Ga", 0.0042, 0.8567, 0.1123], ["Ga", 0.7468, 0.6946, 0.6803], ["Ga", 0.0282, 0.4156, 0.8641], ["O", 0.0853, 0.6672, 0.5839], ["O", 0.3697, 0.5359, 0.3792], ["Ga", 0.5097, 0.4444, 0.3972], ["Ga", 0.4654, 0.6337, 0.7162], ["Ga", 0.6425, 0.202, 0.1523], ["O", 0.9772, 0.0167, 0.136], ["O", 0.6283, 0.3438, 0.7826], ["O", 0.3039, 0.3661, 0.656], ["O", 0.5893, 0.6649, 0.6292], ["Ga", 0.3071, 0.2823, 0.5213], ["Ga", 0.6787, 0.978, 0.3278], ["Ga", 0.1618, 0.3347, 0.262], ["O", 0.0595, 0.0665, 0.4277], ["Ga", 0.5031, 0.1606, 0.4069], ["Ga", 0.0785, 0.057, 0.2599], ["Ga", 0.7243, 0.7667, 0.1389], ["O", 0.3609, 0.9334, 0.0797], ["Ga", 0.114, 0.2187, 0.005], ["Ga", 0.385, 0.6013, 0.9515], ["Ga", 0.8558, 0.8114, 0.3652], ["O", 0.4359, 0.7433, 0.8525], ["O", 0.6393, 0.2143, 0.3176], ["O", 0.6165, 0.0784, 0.7082], ["O", 0.7729, 0.2792, 0.6099], ["O", 0.0707, 0.9627, 0.6864], ["Ga", 0.8263, 0.5838, 0.9382], ["O", 0.7908, 0.4079, 0.2828], ["Mg", 0.3003, 0.831, 0.7392], ["O", 0.6501, 0.0273, 0.1789], ["O", 0.7941, 0.1559, 0.8523], ["Ga", 0.5104, 0.9818, 0.1114], ["Mg", 0.3045, 0.6734, 0.4647], ["O", 0.7802, 0.9748, 0.9734], ["O", 0.882, 0.7818, 0.7333], ["O", 0.2896, 0.3799, 0.1732], ["Ga", 0.101, 0.6909, 0.929], ["Ga", 0.0198, 0.8066, 0.645], ["Ga", 0.8338, 0.8445, 0.8811], ["Ga", 0.8978, 0.0732, 0.4659], ["O", 0.121, 0.7505, 0.0759], ["Ga", 0.5304, 0.4092, 0.8938], ["O", 0.1689, 0.3003, 0.4214], ["O", 0.4139, 0.0325, 0.3659], ["O", 0.7954, 0.7315, 0.9905], ["O", 0.0341, 0.4395, 0.2382], ["O", 0.4101, 0.9293, 0.6397], ["O", 0.8227, 0.5679, 0.6024], ["O", 0.231, 0.5919, 0.8901], ["O", 0.4815, 0.1584, 0.1289], ["O", 0.626, 0.0379, 0.4668], ["Ga", 0.0288, 0.5622, 0.3475], ["O", 0.6866, 0.8103, 0.3232], ["Ga", 0.1204, 0.0777, 0.5833], ["Ga", 0.3015, 0.3062, 0.8041], ["Ga", 0.8849, 0.0904, 0.0195], ["O", 0.9918, 0.8644, 0.9345], ["O", 0.9994, 0.3351, 0.0222], ["O", 0.5232, 0.0009, 0.9335], ["O", 0.8869, 0.3582, 0.7996], ["Ga", 0.6733, 0.0388, 0.8575], ["O", 0.2354, 0.852, 0.4938], ["O", 0.0795, 0.4854, 0.719], ["O", 0.7982, 0.458, 0.0385], ["O", 0.3887, 0.3454, 0.943], ["O", 0.1523, 0.6662, 0.3475], ["O", 0.6192, 0.3248, 0.0331], ["Ga", 0.3837, 0.9193, 0.4739], ["O", 0.8109, 0.2173, 0.1016], ["O", 0.878, 0.8023, 0.1971], ["O", 0.7318, 0.5818, 0.8094], ["Ga", 0.4085, 0.0846, 0.6726], ["Ga", 0.5571, 0.8296, 0.9169], ["O", 0.9997, 0.4587, 0.475], ["O", 0.0238, 0.1057, 0.9213], ["Ga", 0.0881, 0.9699, 0.8531], ["O", 0.9775, 0.8414, 0.4765], ["O", 0.3487, 0.6399, 0.1121], ["O", 0.0216, 0.2091, 0.6237], ["O", 0.481, 0.1955, 0.5776], ["Mg", 0.7713, 0.3099, 0.934], ["Ga", 0.375, 0.5202, 0.2165], ["Ga", 0.8989, 0.3721, 0.1483], ["O", 0.72, 0.8205, 0.5529], ["Ga", 0.6943, 0.9753, 0.6022], ["Ga", 0.1912, 0.6043, 0.7213], ["Ga", 0.1168, 0.8205, 0.3936], ["Ga", 0.3447, 0.0409, 0.9446], ["O", 0.8866, 0.6428, 0.3658], ["O", 0.449, 0.7764, 0.4338], ["O", 0.2619, 0.1549, 0.0308], ["Ga", 0.7434, 0.3055, 0.4093], ["Ga", 0.5988, 0.7328, 0.4671], ["O", 0.2699, 0.1261, 0.5765], ["O", 0.4094, 0.299, 0.3949], ["Ga", 0.6335, 0.4795, 0.1097], ["O", 0.6217, 0.5818, 0.4101], ["O", 0.6762, 0.8635, 0.8083], ["O", 0.8438, 0.0482, 0.6162], ["Mg", 0.2703, 0.7996, 0.1411], ["O", 0.6197, 0.3699, 0.4965], ["Ga", 0.7531, 0.5631, 0.3233], ["Ga", 0.9785, 0.5486, 0.6073], ["O", 0.5407, 0.5429, 0.9919], ["O", 0.1072, 0.2001, 0.1931], ["O", 0.988, 0.5715, 0.9216], ["Ga", 0.8747, 0.2025, 0.7127], ["O", 0.3693, 0.1511, 0.8123], ["O", 0.1356, 0.9018, 0.2516], ["Ga", 0.3717, 0.2656, 0.0838], ["Ga", 0.6158, 0.2513, 0.6458], ["Mg", 0.7572, 0.4418, 0.7027], ["O", 0.1337, 0.7578, 0.778], ["O", 0.5827, 0.8229, 0.0768], ["O", 0.1548, 0.3102, 0.8699], ["O", 0.3224, 0.6669, 0.6444], ["O", 0.7012, 0.6122, 0.1792], ["O", 0.8394, 0.9818, 0.3512]]}, "structure_after_r2scan": {"lattice_angstrom": [[11.476, -0.024, 0.107], [-0.024, 11.515, 0.089], [0.107, 0.089, 11.026]], "sites_fractional": [["O", 0.4361, 0.5148, 0.8027], ["O", 0.2422, 0.9444, 0.8663], ["O", 0.8931, 0.2288, 0.4054], ["O", 0.5225, 0.4464, 0.2319], ["Ga", 0.0177, 0.3008, 0.4826], ["Ga", 0.0019, 0.8591, 0.1122], ["Ga", 0.755, 0.6883, 0.6722], ["Ga", 0.0259, 0.4125, 0.8643], ["O", 0.0881, 0.6647, 0.5812], ["O", 0.3702, 0.5348, 0.3873], ["Ga", 0.5097, 0.4459, 0.4045], ["Ga", 0.4676, 0.6414, 0.7142], ["Ga", 0.641, 0.2018, 0.1577], ["O", 0.9752, 0.0191, 0.1361], ["O", 0.6296, 0.3431, 0.7833], ["O", 0.3081, 0.367, 0.6541], ["O", 0.5936, 0.6846, 0.632], ["Ga", 0.3023, 0.2852, 0.5167], ["Ga", 0.675, 0.9746, 0.3326], ["Ga", 0.157, 0.3399, 0.2545], ["O", 0.0579, 0.0656, 0.4248], ["Ga", 0.4958, 0.1614, 0.4033], ["Ga", 0.0802, 0.0581, 0.2546], ["Ga", 0.7226, 0.7675, 0.1419], ["O", 0.3607, 0.9331, 0.0859], ["Ga", 0.1116, 0.217, 0.0067], ["Ga", 0.3884, 0.604, 0.9531], ["Ga", 0.8512, 0.8111, 0.3778], ["O", 0.4382, 0.7476, 0.8533], ["O", 0.6423, 0.2064, 0.3309], ["O", 0.6212, 0.0868, 0.71], ["O", 0.7722, 0.276, 0.6033], ["O", 0.0734, 0.9594, 0.6847], ["Ga", 0.827, 0.5868, 0.937], ["O", 0.7891, 0.4067, 0.289], ["Mg", 0.2969, 0.8304, 0.7427], ["O", 0.6469, 0.0293, 0.1809], ["O", 0.7956, 0.1613, 0.859], ["Ga", 0.5087, 0.9811, 0.1164], ["Mg", 0.3074, 0.6773, 0.4616], ["O", 0.7797, 0.9756, 0.9722], ["O", 0.8843, 0.7755, 0.7334], ["O", 0.2905, 0.3823, 0.1711], ["Ga", 0.1034, 0.6818, 0.933], ["Ga", 0.024, 0.8029, 0.6454], ["Ga", 0.8338, 0.8487, 0.8778], ["Ga", 0.897, 0.0738, 0.4641], ["O", 0.1179, 0.7514, 0.0763], ["Ga", 0.5311, 0.4119, 0.8937], ["O", 0.1672, 0.3007, 0.4172], ["O", 0.4144, 0.0332, 0.3587], ["O", 0.7887, 0.7327, 0.9846], ["O", 0.0325, 0.4438, 0.2302], ["O", 0.4044, 0.9304, 0.6413], ["O", 0.8282, 0.5626, 0.5956], ["O", 0.2352, 0.5911, 0.8925], ["O", 0.4808, 0.1601, 0.137], ["O", 0.6101, 0.0054, 0.4798], ["Ga", 0.0301, 0.5662, 0.3411], ["O", 0.6827, 0.8096, 0.3158], ["Ga", 0.1182, 0.0781, 0.5808], ["Ga", 0.3022, 0.3037, 0.805], ["Ga", 0.8818, 0.0932, 0.0191], ["O", 0.9872, 0.8694, 0.9345], ["O", 0.9906, 0.3295, 0.0188], ["O", 0.5237, 0.0038, 0.9349], ["O", 0.8873, 0.3594, 0.7915], ["Ga", 0.6734, 0.0471, 0.8617], ["O", 0.2413, 0.8489, 0.4847], ["O", 0.0848, 0.4836, 0.7187], ["O", 0.7977, 0.4585, 0.0384], ["O", 0.393, 0.3405, 0.9402], ["O", 0.1546, 0.6678, 0.3381], ["O", 0.6196, 0.3269, 0.0381], ["Ga", 0.3905, 0.9169, 0.4702], ["O", 0.8072, 0.2165, 0.1069], ["O", 0.8761, 0.805, 0.1991], ["O", 0.7333, 0.5777, 0.8061], ["Ga", 0.3998, 0.0838, 0.669], ["Ga", 0.5582, 0.8377, 0.9111], ["O", 0.0039, 0.4575, 0.4715], ["O", 0.0243, 0.1085, 0.9174], ["Ga", 0.0871, 0.9723, 0.8546], ["O", 0.9832, 0.8406, 0.4761], ["O", 0.3479, 0.6413, 0.1161], ["O", 0.0205, 0.2073, 0.6237], ["O", 0.4807, 0.191, 0.5751], ["Mg", 0.7705, 0.3138, 0.9354], ["Ga", 0.3759, 0.5187, 0.2196], ["Ga", 0.895, 0.3714, 0.1502], ["O", 0.7422, 0.8107, 0.5385], ["Ga", 0.6969, 0.9635, 0.614], ["Ga", 0.1942, 0.6031, 0.72], ["Ga", 0.1193, 0.8192, 0.3891], ["Ga", 0.3399, 0.0394, 0.9497], ["O", 0.889, 0.643, 0.3646], ["O", 0.4535, 0.7761, 0.4294], ["O", 0.2606, 0.1543, 0.0361], ["Ga", 0.744, 0.3027, 0.42], ["Ga", 0.6024, 0.7345, 0.4605], ["O", 0.2654, 0.1299, 0.5744], ["O", 0.4092, 0.3004, 0.3907], ["Ga", 0.6355, 0.481, 0.1126], ["O", 0.6235, 0.5811, 0.4166], ["O", 0.6788, 0.878, 0.793], ["O", 0.842, 0.0467, 0.62], ["Mg", 0.2659, 0.798, 0.1434], ["O", 0.616, 0.3719, 0.5057], ["Ga", 0.757, 0.5613, 0.3286], ["Ga", 0.9832, 0.5454, 0.6068], ["O", 0.5389, 0.5417, 0.9955], ["O", 0.1013, 0.2049, 0.1904], ["O", 0.9874, 0.569, 0.9229], ["Ga", 0.8743, 0.2029, 0.7121], ["O", 0.3623, 0.1478, 0.813], ["O", 0.1363, 0.9052, 0.2445], ["Ga", 0.3715, 0.2631, 0.0867], ["Ga", 0.6126, 0.2476, 0.6476], ["Mg", 0.7555, 0.4389, 0.6967], ["O", 0.1343, 0.7541, 0.7791], ["O", 0.5838, 0.8255, 0.0748], ["O", 0.1573, 0.3139, 0.8747], ["O", 0.3249, 0.6704, 0.6442], ["O", 0.7052, 0.6113, 0.1803], ["O", 0.8328, 0.9796, 0.3568]]}, "run_times": ["r²SCAN and HSE06 on the channel's crystal in our DFT code (8 atoms): 8 s on 16 vCPUs (Intel Xeon).", "melt, quench and vibrations of the glass with PET-MAD, 6 runs (125 atoms): 1,055 to 1,255 s each on 4 vCPUs (Intel Xeon).", "r²SCAN relaxation of the glass in our DFT code, 6 runs (125 atoms): 165 to 654 s each on 16 vCPUs (AMD EPYC, Intel Xeon).", "levels of the glass in our DFT code, once with HSE06 and twice with dielectric-dependent PBE0, 6 runs (125 atoms): 412 to 789 s each on 16 vCPUs (AMD EPYC, Intel Xeon).", "melt and quench of the insulator on the channel with PET-MAD, 10 runs (295 atoms): 1,247 to 1,895 s each on 16 vCPUs (AMD EPYC, Intel Xeon).", "r²SCAN relaxation of the stack in our DFT code, 10 runs (391 atoms): 173 to 507 s each on 16 vCPUs (AMD EPYC, Intel Xeon)."]}